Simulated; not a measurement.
{"series": "C on O's site in rutile GeO2, at each charge, as a scatterer of heat", "what_changes": "the charge", "about": "These values are gathered from the members' own records, and the series may have further members that aren't given here. A pair of members is compared in the methods that have both. The methods disagree on it if two put it in opposite orders, each by more than any stated margin, and it's otherwise too close to tell if one is within that margin. Signs are counted likewise. A percentage is null where the mean size is within the margin. Agreement between methods doesn't show that they're right.", "quantities": [{"quantity": "the thermal resistivity that 1e20 defects per cm³ add at 300 K, in m K/kW", "methods_and_checks": ["Each value is from VASP's force constants in that method, our T-matrix for one defect, and phono3py's Boltzmann equation, with our own sum over the three lowest branches. HSE06 and PBEsol take part of their force constants from r²SCAN, so the three aren't independent. Scattering by free carriers is left out, and for dopants that give them the measured added resistivity is typically four times r²SCAN's. For other impurities r²SCAN's is typically off by a factor of 1.6, either way. Both missed our pass mark of 1.5. Defects nearly always lower the conductivity, so the tally of signs says little here."], "members": [{"member": "a charge of 0", "r²SCAN": 2.93, "HSE06": 2.79, "PBEsol": 3.84}, {"member": "a charge of −1", "r²SCAN": 1.78, "HSE06": 1.74, "PBEsol": 2.14}], "agreement": {"all methods": {"on_each_member's_sign": {"agree": 2, "disagree": 0}, "on_each_pair's_order": {"agree": 1, "disagree": 0}}, "HSE06 against r²SCAN": {"on_each_member's_sign": {"agree": 2, "disagree": 0}, "on_each_pair's_order": {"agree": 1, "disagree": 0}, "mean_difference": -0.09, "mean_absolute_difference_as_percent_of_the_mean_size": 3.8, "mean_absolute_difference_in_changes_between_members_as_percent_of_their_mean_size": 8.7}, "PBEsol against r²SCAN": {"on_each_member's_sign": {"agree": 2, "disagree": 0}, "on_each_pair's_order": {"agree": 1, "disagree": 0}, "mean_difference": 0.635, "mean_absolute_difference_as_percent_of_the_mean_size": 27.0, "mean_absolute_difference_in_changes_between_members_as_percent_of_their_mean_size": 47.8}}}, {"quantity": "the fall in the conductivity, as a mean over directions, at 300 K with 1e20 defects per cm³, in per cent", "methods_and_checks": ["Each value is from VASP's force constants in that method, our T-matrix for one defect, and phono3py's Boltzmann equation, with our own sum over the three lowest branches. HSE06 and PBEsol take part of their force constants from r²SCAN, so the three aren't independent. Scattering by free carriers is left out, and for dopants that give them the measured added resistivity is typically four times r²SCAN's. For other impurities r²SCAN's is typically off by a factor of 1.6, either way. Both missed our pass mark of 1.5. Defects nearly always lower the conductivity, so the tally of signs says little here."], "members": [{"member": "a charge of 0", "r²SCAN": 13.5, "HSE06": 12.6, "PBEsol": 14.7}, {"member": "a charge of −1", "r²SCAN": 8.7, "HSE06": 8.2, "PBEsol": 8.8}], "agreement": {"margin": 1.0, "all methods": {"on_each_member's_sign": {"agree": 2, "disagree": 0}, "on_each_pair's_order": {"agree": 1, "disagree": 0}}, "HSE06 against r²SCAN": {"on_each_member's_sign": {"agree": 2, "disagree": 0}, "on_each_pair's_order": {"agree": 1, "disagree": 0}, "mean_difference": -0.7, "mean_absolute_difference_as_percent_of_the_mean_size": 6.3, "mean_absolute_difference_in_changes_between_members_as_percent_of_their_mean_size": 8.3}, "PBEsol against r²SCAN": {"on_each_member's_sign": {"agree": 2, "disagree": 0}, "on_each_pair's_order": {"agree": 1, "disagree": 0}, "mean_difference": 0.65, "mean_absolute_difference_as_percent_of_the_mean_size": 5.9, "mean_absolute_difference_in_changes_between_members_as_percent_of_their_mean_size": 22.9}}}, {"quantity": "the guest's mean stiffness against being moved alone, as a change in per cent from that of the atom that it replaces", "methods_and_checks": ["Each value is from VASP's force constants in that method, our T-matrix for one defect, and phono3py's Boltzmann equation, with our own sum over the three lowest branches. HSE06 and PBEsol take part of their force constants from r²SCAN, so the three aren't independent. Scattering by free carriers is left out, and for dopants that give them the measured added resistivity is typically four times r²SCAN's. For other impurities r²SCAN's is typically off by a factor of 1.6, either way. Both missed our pass mark of 1.5."], "members": [{"member": "a charge of 0", "r²SCAN": 12.0, "HSE06": 12.0, "PBEsol": 13.0}, {"member": "a charge of −1", "r²SCAN": 34.0, "HSE06": 35.0, "PBEsol": 35.0}], "agreement": {"margin": 2.0, "all methods": {"on_each_member's_sign": {"agree": 2, "disagree": 0}, "on_each_pair's_order": {"agree": 1, "disagree": 0}}, "HSE06 against r²SCAN": {"on_each_member's_sign": {"agree": 2, "disagree": 0}, "on_each_pair's_order": {"agree": 1, "disagree": 0}, "mean_difference": 0.5, "mean_absolute_difference_as_percent_of_the_mean_size": 2.2, "mean_absolute_difference_in_changes_between_members_as_percent_of_their_mean_size": 4.5}, "PBEsol against r²SCAN": {"on_each_member's_sign": {"agree": 2, "disagree": 0}, "on_each_pair's_order": {"agree": 1, "disagree": 0}, "mean_difference": 1.0, "mean_absolute_difference_as_percent_of_the_mean_size": 4.3, "mean_absolute_difference_in_changes_between_members_as_percent_of_their_mean_size": 0.0}}}]}